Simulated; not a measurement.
{"formula": "NbPd12Cu6", "space_group": "R-3", "property": "Bader charges", "method": {"name": "r²SCAN, with Bader's analysis of the density", "program": "our DFT code", "known_error": "In our tests on over 100 crystals, our DFT code's and VASP's mean charges of an element differed by 0.01 e in the median, and by about 0.3 e at most, in perchlorates, where our DFT code's match a calculation with all the electrons."}, "notes": ["A Bader charge is not an oxidation state: in a salt it's usually smaller, and in an alloy it also counts how the atoms share the space.", "Our own script averages the atoms' charges, and gives any maximum of the density on a bond between two like atoms of a non-metal or metalloid to those atoms.", "Electrons between the atoms, as in an electride, count as an atom's unless the density has a maximum there."], "values": {"mean_charges_e": {"Nb": 1.58, "Pd": -0.25, "Cu": 0.24}, "mean_basin_volumes_Å3": {"Nb": 12.2, "Pd": 15.5, "Cu": 11.5}}, "structure": {"cell": {"a": 11.758, "c": 6.688}, "sites": [["Nb", "3a", 0, 0, 0], ["Pd", "18f", 0.0133, 0.1403, 0.6666], ["Pd", "18f", 0.0669, 0.5614, 0.6708], ["Cu", "18f", 0.0349, 0.2809, 0.3272]], "relaxed_in": "r²SCAN", "starting_structure": "a calculated one from the Alexandria database"}, "ground_state": {"method": "r²SCAN", "program": "our DFT code", "energy_above_hull_meV_per_atom": 34, "magnetic_order": "none"}, "run_times": {"this_property": ["Our DFT code, r²SCAN single point with Bader charges (19 atoms, 392 k-points): 37 s on 16 vCPUs (Intel Xeon)."]}}